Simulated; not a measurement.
{"formula": "Ce5Al", "space_group": "P6/mmm", "property": "Bader charges", "method": {"name": "r²SCAN, with Bader's analysis of the density", "program": "our DFT code", "known_error": "In our tests on over 100 crystals, our DFT code's and VASP's mean charges of an element differed by 0.01 e in the median, and by about 0.3 e at most, in perchlorates, where our DFT code's match a calculation with all the electrons."}, "notes": ["Sites are numbered by element in the order of the structure's list, and are given only where an element's atoms differ by 0.05 e or more.", "A Bader charge is not an oxidation state: in a salt it's usually smaller, and in an alloy it also counts how the atoms share the space.", "Our own script averages the atoms' charges, and gives any maximum of the density on a bond between two like atoms of a non-metal or metalloid to those atoms.", "Electrons between the atoms, as in an electride, count as an atom's unless the density has a maximum there.", "The remaining notes are on the crystal's structure and ground state.", "r²SCAN leaves the 4f electron of trivalent Ce at the Fermi level, which can make an insulator a metal. A partly filled 4f shell has several states in r²SCAN, and a calculation can end in one that is up to 0.1 eV per atom above the lowest.", "r²SCAN can give a metal moments that are too large, or that the real one lacks, and can choose the wrong order."], "caution": "The crystal's structure or ground state is in some doubt; see the notes after the results.", "structure": {"cell": {"a": 5.17, "c": 6.759}, "sites": [["Ce", "1a", 0, 0, 0], ["Ce", "4h", "1/3", "2/3", 0.2836], ["Al", "1b", 0, 0, 0.5]], "relaxed_in": "r²SCAN", "starting_structure": "a calculated one from the Alexandria database"}, "values": {"mean_charges_e": {"Ce": 0.18, "Al": -0.92}, "charges_of_unlike_sites_e": {"Ce1": 0.41, "Ce2": 0.13}, "mean_basin_volumes_Å3": {"Ce": 26.5, "Al": 24.0}}, "ground_state": {"method": "r²SCAN", "program": "our DFT code", "energy_above_hull_meV_per_atom": 19, "magnetic_order": "antiferromagnetic"}, "notes_on_the_results": {"notes": ["The remaining notes are on the crystal's structure and ground state.", "In its magnetic order, a distortion shifts atoms by up to 0.02 Å, which is averaged out in the structure that is given."]}, "run_times": {"this_property": ["Our DFT code, r²SCAN single point with Bader charges (12 atoms, 400 k-points, spin-polarised): 5.2 min on 16 vCPUs (Intel Xeon)."]}}